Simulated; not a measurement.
{"formula": "HfPd", "space_group": "Cmcm", "property": "electric field gradients and quadrupole couplings", "method": {"name": "r²SCAN", "program": "our DFT code", "known_error": "In our tests on 74 crystals, 83 quadrupole couplings of various elements lay typically 10% from the measured ones, and within 25% four times in five, though small ones can be far off."}, "notes": ["The gradients are for atoms at rest. Vzz is the tensor's principal value of largest size. A coupling is the size of eQVzz/h, for the isotope's tabulated quadrupole moment Q (Stone, IAEA, INDC(NDS)-0833, 2021).", "Spin–orbit coupling is left out, which can move the gradients at and beside Hf. In our tests it moved some heavy elements' by next to nothing, and Bi's in Bi₂Se₃ by over half.", "The gradient at Pd is what is left of large parts that cancel. In our repeats of gradients over 0.3 × 10²¹ V/m² that passed our other checks, our DFT code's and VASP's sizes differed by over a quarter at 3 of 36 sites of Pd and 12 of 55 of Pt."], "caution": "Some of these results are doubtful; see the notes after them.", "structure": {"cell": {"a": 3.3, "b": 10.302, "c": 4.349}, "sites": [["Hf", "4c", 0, 0.1421, 0.25], ["Pd", "4c", 0, 0.4108, 0.25]], "relaxed_in": "r²SCAN", "starting_structure": "a calculated one from the Alexandria database"}, "values": {"sites": {"Hf": {"Vzz_1e21_V_per_m2": 3.99, "asymmetry": 0.56, "Vzz_axis": "along a", "isotope": "177Hf", "quadrupole_coupling_size_MHz": 325, "highest_NQR_line_MHz": 67.4}, "Pd": {"Vzz_1e21_V_per_m2": 10.5, "asymmetry": 0.28, "isotope": "105Pd", "quadrupole_coupling_size_MHz": 168, "highest_NQR_line_MHz": 49.6}}}, "ground_state": {"method": "r²SCAN", "program": "our DFT code", "energy_above_hull_meV_per_atom": 0, "magnetic_order": "none"}, "notes_on_the_results": {"notes": ["At Pd, a coarser mesh of k-points may change the gradient by up to a quarter, or by 0.04 × 10²¹ V/m² where it is small.", "The remaining notes are on the crystal's structure and ground state.", "The crystal's relaxation began in space group P2_1/m with 4 atoms in the primitive cell, and ended within 0.03 Å of the higher symmetry of space group Cmcm."]}, "run_times": {"this_property": ["Our DFT code, r²SCAN single point with electric field gradients, 2 runs (4 atoms): 16 s (5,200 k-points) and 46 s (13,464 k-points) on 16 vCPUs (AMD EPYC)."]}}